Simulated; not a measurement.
{"formula": "Na2YCl5", "space_group": "Cmcm", "property": "electric field gradients and quadrupole couplings", "method": {"name": "r²SCAN+rVV10", "program": "dft", "known_error": "In our tests on 74 crystals, 83 quadrupole couplings of various elements lay typically 10% from the measured ones, and within 25% four times in five, though small ones can be far off."}, "notes": ["The gradients are for atoms at rest. Vzz is the tensor's principal value of largest size. A coupling is the size of eQVzz/h, for the isotope's tabulated quadrupole moment Q (Stone, IAEA, INDC(NDS)-0833, 2021). A site's number counts its element's sites in the structure's order.", "The remaining notes are on the crystal's structure and ground state.", "The gap of a halide in r²SCAN+rVV10 is typically 25 to 35% too narrow, by our tests."], "caution": "Some of these results are doubtful; see the notes after them.", "structure": {"cell": {"a": 5.301, "b": 13.236, "c": 13.337}, "sites": [["Na", "8f", 0, 0.1481, 0.0565], ["Y", "4c", 0, 0.81, 0.25], ["Cl", "4c", 0, 0.2713, 0.25], ["Cl", "8f", 0, 0.0467, 0.6207], ["Cl", "8f", 0, 0.3121, 0.5906]], "relaxed_in": "r²SCAN+rVV10", "starting_structure": "a calculated one from the Alexandria database"}, "values": {"sites": {"Na": {"Vzz_1e21_V_per_m2": -0.25, "asymmetry": 0.55, "isotope": "23Na", "quadrupole_coupling_size_MHz": 0.626, "highest_NQR_line_MHz": 0.329}, "Y": {"Vzz_1e21_V_per_m2": 7.62, "asymmetry": 0.43}, "Cl1": {"Vzz_1e21_V_per_m2": 6.7, "asymmetry": 0.08, "Vzz_axis": "along a (towards a neighbouring Y)", "isotope": "35Cl", "quadrupole_coupling_size_MHz": 13.2, "highest_NQR_line_MHz": 6.63}, "Cl2": {"Vzz_1e21_V_per_m2": 3.69, "asymmetry": 0.26, "Vzz_axis": "towards a neighbouring Y", "isotope": "35Cl", "quadrupole_coupling_size_MHz": 7.3, "highest_NQR_line_MHz": 3.69}, "Cl3": {"Vzz_1e21_V_per_m2": 2.66, "asymmetry": 0.82, "Vzz_axis": "towards a neighbouring Y", "isotope": "35Cl", "quadrupole_coupling_size_MHz": 5.26, "highest_NQR_line_MHz": 2.91}}}, "ground_state": {"method": "r²SCAN+rVV10", "program": "dft", "energy_above_hull_meV_per_atom": 54, "magnetic_order": "none"}, "notes_on_the_results": {"notes": ["By Löwdin's projections, Cl1's p orbital along the axis of Vzz holds 1.76 electrons, and the two across it 1.89 each on average; Cl2's p orbital along the axis of Vzz holds 1.81 electrons, and the two across it 1.89 each on average; Cl3's p orbital along the axis of Vzz holds 1.84 electrons, and the two across it 1.90 each on average. These counts move charge from anions to cations, so they compare only between sites with like neighbours, and to about 0.03 electron. In our tests an imbalance of under 0.2 electron followed the gradient poorly.", "Where the asymmetry is near 1, Vzz's sign and axis say little.", "The remaining notes are on the crystal's structure and ground state.", "Another structure of this formula, one built by analogy with a form of Na₂GdCl₅, in space group Pnma, lies 54 meV per atom below the crystal."]}, "run_times": {"this_property": ["r²SCAN+rVV10 single point with electric field gradients (16 atoms, 80 k-points): 31 s on 4 vCPUs (Intel Xeon).", "r²SCAN+rVV10 single point (16 atoms, 80 k-points): 37 s on 4 vCPUs (Intel Xeon).", "Together these used 4.5 vCPU-minutes."]}}